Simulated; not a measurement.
{"formula": "Fe4IrGa", "space_group": "P4/mmm", "property": "plasma frequency and Fermi velocity", "method": {"name": "r²SCAN", "program": "The DFT code and BoltzTraP2 26.3.1", "known_error": "In our tests on 28 metals, its plasma frequencies missed the measured ones by 13% in the median and were mostly too high, most of all in the magnets Fe and FeSn, at 1.7 and 2.6 times the measured."}, "notes": ["BoltzTraP2 interpolated the bands from 616 irreducible k-points. The sums over the Fermi surface are at 300 K, without spin–orbit coupling. The plasma frequency is Drude's, unscreened. All electrons are taken to have one mean free path λ, which isn't calculated. Correlations that make electrons heavier are left out.", "These are the figures of the magnetic order that is given, and can change much with that order.", "The remaining notes are on the crystal's structure and ground state.", "r²SCAN puts the magnetic metals Cr, Fe and Co too low in energy beside many of their compounds, so one that has been made can seem unstable, most of all where that element is among its competing phases.", "The magnetic orders were compared without spin–orbit coupling, which is strong on Ir, and can change which is lowest.", "r²SCAN can give a metal moments that are too large, or that the real one lacks, and can choose the wrong order."], "values": {"plasma_frequency_eV": 4.78, "rms_fermi_velocity_1e5_m_per_s": 5.05, "resistivity_times_mean_free_path_1e-16_ohm_m2": 13.6, "lowest_plasma_frequency_eV": 4.19, "highest_plasma_frequency_eV": 5.04, "resistivity_times_mean_free_path_along_best_axis_1e-16_ohm_m2": 12.7, "resistivity_times_mean_free_path_along_worst_axis_1e-16_ohm_m2": 15.8, "spin_polarisation_of_current_percent": 67}, "structure": {"cell": {"a": 3.013, "c": 8.319}, "sites": [["Fe", "2g", 0, 0, 0.3374], ["Fe", "2h", 0.5, 0.5, 0.1787], ["Ir", "1a", 0, 0, 0], ["Ga", "1d", 0.5, 0.5, 0.5]], "relaxed_in": "r²SCAN", "starting_structure": "a calculated one from the Alexandria database"}, "ground_state": {"method": "r²SCAN", "program": "dft", "energy_above_hull_meV_per_atom": 79, "magnetic_order": "ferromagnetic"}, "notes_on_the_results": {"notes": ["The plasma frequency is 5.04 eV in the ab plane and 4.19 along c, with a root mean square of 4.78.", "The resistivity times λ is 12.7 × 10⁻¹⁶ Ω m² in the ab plane and 15.8 along c, with a harmonic mean of 13.6.", "The mean plasma frequency is 4.37 eV for the majority spin and 1.94 eV for the minority spin, which add in squares. In these sums the two spins have 0.15 and 0.29 states per eV and atom, with root-mean-square velocities of 7.92 and 2.52 × 10⁵ m/s. With one relaxation time, the current's spin polarisation is 67%, in favour of the majority spin."]}, "run_times": {"this_property": ["r²SCAN single point with band energies (6 atoms, 1,152 k-points, bands at 105 k-points, spin-polarised): 51 s on 4 vCPUs (Intel Xeon).", "r²SCAN single point with band energies, 4 runs (6 atoms, 1,152 k-points, spin-polarised): from 9 s (bands at 320 k-points) to 19 s (bands at 616 k-points) on 16 vCPUs (AMD EPYC), summing to 55 s.", "BoltzTraP2, band interpolation and Boltzmann transport, 3 runs (6 atoms, 14 bands): from 20 s (105 irreducible k-points) to 25 s (616 irreducible k-points) on 4 vCPUs (AMD EPYC), summing to 69 s.", "Together these used 23 vCPU-minutes."]}}